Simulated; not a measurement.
{"formula": "Ba2Mn2OSe2F2", "space_group": "I4/mmm", "property": "band gap and magnetic moments under pressure", "method": {"name": "r²SCAN, from cells of slightly less and more volume with the shape and atoms relaxed, at 0 K", "program": "dft", "known_error": "In our tests of r²SCAN on nine mostly stiff crystals without moments, the gap's dE/d ln V was on average 1.0 eV from the measured one and its dE/dP 7 meV per GPa, though a soft crystal's error per GPa can be many times that, and those tests say nothing of a magnet's slopes."}, "notes": ["The remaining notes are on the crystal's structure and ground state.", "r²SCAN can choose the wrong magnetic order, or give one to a crystal that really has none."], "caution": "The crystal's structure or ground state is in some doubt; see the notes after the results.", "structure": {"cell": {"a": 4.239, "c": 19.886}, "sites": [["Ba", "4e", 0, 0, 0.1715], ["Mn", "4c", 0, 0.5, 0], ["O", "2a", 0, 0, 0], ["Se", "4e", 0, 0, 0.4073], ["F", "4d", 0, 0.5, 0.25]], "relaxed_in": "r²SCAN", "starting_structure": "a calculated one from the Materials Project"}, "values": {"gap_slope_with_pressure_meV_per_GPa": -65.3, "gap_slope_with_log_volume_eV": 4.06, "least_direct_gap_slope_with_log_volume_eV": 2.71, "log_moment_slope_with_log_volume": 0.12, "hydrostatic_bulk_modulus_GPa": 62.2}, "ground_state": {"method": "r²SCAN", "program": "dft", "energy_above_hull_meV_per_atom": 0, "band_gap_eV": 1.45, "magnetic_order": "antiferromagnetic"}, "notes_on_the_results": {"notes": ["With 2% less and more volume (steps of 0.02 in ln V), and the shape and atoms relaxed, in the same magnetic order, the pressure changes by +1.29 and −1.20 GPa, which is a bulk modulus of 62.2 GPa. Each 1% of volume changes a by 0.20% and c by 0.60%.", "The r²SCAN gap changes by −83 meV when squeezed and by +80 meV when stretched, so dE/d ln V is 4.06 eV and dE/dP is −65.3 meV per GPa.", "The least direct gap changes by −55 meV when squeezed and by +53 meV when stretched, so its dE/d ln V is 2.71 eV and its dE/dP is −43.5 meV per GPa.", "The integral of the spin density's size, which is 1.05 μB per atom, changes by −0.25% when squeezed and by +0.24% when stretched, so d ln m/d ln V is 0.12.", "The remaining notes are on the crystal's structure and ground state.", "Without a U, the gap in r²SCAN of a compound with moments on an open d shell can be several times too narrow."]}, "run_times": {"this_property": ["r²SCAN relaxation in a fixed cell, 5 runs (9 atoms, 243 k-points, spin-polarised): from 13 s (2 steps) to 19 s (3 steps) on 16 vCPUs (AMD EPYC), summing to 74 s.", "r²SCAN single point with band energies, 3 runs (9 atoms, 243 k-points, bands at 43 k-points, spin-polarised): 8 s each on 16 vCPUs (AMD EPYC), summing to 24 s.", "Together these used 26 vCPU-minutes."]}}